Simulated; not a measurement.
{"formula": "K3PoF", "space_group": "Pm-3m", "property": "orbital make-up of the electronic states", "method": {"name": "r²SCAN+rVV10, with Löwdin's projections of the states", "program": "our DFT code", "known_error": "In our tests on 61 crystals, our DFT code and VASP agreed within 0.05 eV on a centre and 1 point on a share nine times in ten, but another choice of orbitals often changes a share by 10 to 60% of itself, and typically moves a centre by 0.1 eV, or by 0.3 for an early metal's d and 0.7 for a metal's p."}, "notes": ["Our DFT code projects the states on free atoms' orbitals, made orthogonal by Löwdin's method, and our own script averages over energy, so counts and shares are approximate.", "A shell's centre is the mean energy of the middle 80% of its filled states, over all its element's atoms, and its marks are the means around their 10% and 90% points. Its count includes its share of the bonds, so a formally empty shell has one too.", "What a shell has below the lowest energy that is counted, as in the 2s bands of N, O and F, is left out, so its count can be short.", "Energies are from the valence-band top, and states are counted down to −12 eV, or −17 for K 3p. A shell may have gaps between its marks, so its centre is a mean and needn't be a level. Weight in a distant band can pull a mark far out, and the centre too.", "The shares of the highest filled and the lowest empty state are means over any states that are degenerate with them. Those within 0.3 eV can differ, since a flatter band nearby can outweigh that state.", "These states are calculated without spin–orbit coupling, which would split Po 6p.", "The remaining notes are on the crystal's structure and ground state.", "Nearly all the compounds of Po from which the hull is built are copies of like elements' compounds, so a missing competing phase is likelier than usual.", "Without spin–orbit coupling, the gap in r²SCAN+rVV10 of a compound of Pb, Bi or Po can be far wider than the real one, as it is in PbTe and Bi₂Te₃.", "With spin–orbit coupling a gap in r²SCAN+rVV10 is usually too narrow, so it needn't be nearer the real one than the gap without."], "caution": "Some of these results are doubtful; see the notes after them.", "structure": {"cell": {"a": 5.281}, "sites": [["K", "3c", 0, 0.5, 0.5], ["Po", "1a", 0, 0, 0], ["F", "1b", 0.5, 0.5, 0.5]], "relaxed_in": "r²SCAN+rVV10", "starting_structure": "a guess, made by putting other elements into another crystal's structure, with its cell estimated from like compounds, by learned potentials and a fit to DFT's volumes"}, "values": {"filled_shells": {"K 3p": {"electrons_per_atom": 6.0, "centre_eV": -13.76, "lower_mark_eV": -14.0, "upper_mark_eV": -13.6}, "Po 6p": {"electrons_per_atom": 5.3, "centre_eV": -0.57, "lower_mark_eV": -1.0, "upper_mark_eV": -0.2}, "F 2p": {"electrons_per_atom": 5.8, "centre_eV": -4.24, "lower_mark_eV": -4.4, "upper_mark_eV": -4.0}}, "shares_within_0.3_eV_of_the_valence_band_top_percent": {"Po 6p": 96, "the rest": 4}, "shares_within_0.3_eV_of_the_conduction_band_bottom_percent": {"Po 6p": 4, "the rest": 96}, "shares_of_the_highest_filled_state_percent": {"Po 6p": 98, "the rest": 2}, "shares_of_the_lowest_empty_state_percent": {"the rest": 100}}, "ground_state": {"method": "r²SCAN+rVV10", "program": "our DFT code", "energy_above_hull_meV_per_atom": 0, "magnetic_order": "none"}, "notes_on_the_results": {"notes": ["The highest energy at which K 3p holds most of the states is −13.53 eV, and the next band begins 2.40 eV above that.", "The rest of the states lies in shells that aren't named, such as most elements' outer s, or in no orbital, as between the atoms. At the conduction-band bottom it is so large that the named shells are a poor description. Most metals' empty p shells aren't projected on, so their neighbours' counts and shares take in part of that weight."]}, "run_times": {"this_property": ["Our DFT code, r²SCAN+rVV10 single point with density of states (5 atoms, 5×5×5 k-mesh, 11×11×11 k-mesh for the density of states): 14 s on 4 vCPUs (Intel Xeon)."]}}